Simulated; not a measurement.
{"formula": "RuSbO4", "space_group": "P2_1/c", "property": "relaxed structure and formation energy", "method": {"name": "r²SCAN", "program": "dft", "known_error": "On oxides and halides in our tests, it missed measured formation enthalpies by 0.07 eV per atom and volumes by 1% on average. Its competing phases and elements may have used any of our builds. Put on one zero, their energies agreed within 0.13 meV per atom in nine of ten, but about one magnetic run in fifty ended in another state."}, "notes": ["A learned potential took the relaxation's first steps, and DFT finished it. No distortion of lower symmetry was looked for, except any that an order of spins or orbitals brings, so the crystal may be unstable against one.", "The values with spin–orbit coupling rest on a further run, with no atom moved and the spins started along c. All the others leave it out.", "The hull is built from a list of measured and predicted phases of these elements, in the same method. Most of those were relaxed by a learned potential and then loosely by DFT, which in a few left the potential's cell as it was.", "In our tests the cohesive energies of 22 transition metals missed by 0.4 eV per atom on average, and a compound carries its elements' errors in proportion.", "A label such as O1 counts that element's sites, in the structure's order.", "The formation energy is relative to hcp Ru, rhombohedral Sb and O₂ molecules.", "Its gap is called direct or indirect in the zone of the magnetic cell, which is twice as large as the crystal's primitive cell and folds its bands.", "The magnetic orders were compared without spin–orbit coupling, which is strong on Ru, and can change which is lowest.", "r²SCAN can choose the wrong magnetic order, or give one to a crystal that really has none."], "caution": "Some of these results are doubtful; see the notes after them.", "structure": {"cell": {"a": 5.576, "b": 4.647, "c": 5.612, "beta": 111.58}, "sites": [["Ru", "2a", 0, 0, 0], ["Sb", "2d", 0.5, 0, 0.5], ["O", "4e", 0.156, 0.1913, 0.3517], ["O", "4e", 0.3519, 0.6979, 0.6616]], "relaxed_in": "r²SCAN", "before_relaxation": {"source": "a calculated one from the Alexandria database", "space_group": "P2_1/c", "cell": {"a": 5.641, "b": 4.72, "c": 5.671, "beta": 111.49}, "sites": [["Ru", "2a", 0, 0, 0], ["Sb", "2d", 0.5, 0, 0.5], ["O", "4e", 0.1475, 0.1912, 0.3458], ["O", "4e", 0.3506, 0.6884, 0.6547]]}}, "values": {"formation_energy_eV_per_atom": -1.35, "energy_above_hull_meV_per_atom": 0, "cohesive_energy_eV_per_atom": 4.72, "band_gap_eV": 0.71, "gap_is_direct": false, "least_direct_gap_eV": 0.87, "density_g_per_cm3": 7.04, "volume_Å3_per_atom": 11.27, "magnetic_order": "antiferromagnetic", "kind_of_order_is_decided_in_this_method": true, "net_moment_μB_per_formula_unit": 0.0, "formation_energy_with_spin_orbit_eV_per_atom": -1.345, "band_gap_with_spin_orbit_eV": 0.71, "dimensions_of_bonding": 3, "is_polar": false, "nearest_neighbours_Å": {"Sb–O": 2.0, "Ru–O": 2.01}, "neighbours": {"Ru": "6 O (2 at 2.01, 2 at 2.04 and 2 at 2.05 Å) [RuO₆ octahedron, angles 77 to 103°]", "Sb": "6 O (4 at 2.00 and 2 at 2.01 Å) [SbO₆ octahedron, angles 79 to 101°]", "O1": "1 Sb at 2.00 Å and 2 Ru at 2.01 and 2.04 Å", "O2": "2 Sb at 2.00 and 2.01 Å and 1 Ru at 2.05 Å"}, "shortest_distances_of_other_pairs_Å": {"Ru–Sb": 3.15, "Ru–Ru": 3.64, "Sb–Sb": 3.64}, "lowest_mixture_of_other_formulas": [{"formula": "RuO2", "space_group": "P4_2/mnm", "share_of_atoms": 0.5, "formation_energy_eV_per_atom": -1.193, "structure_is_from": "the Materials Project"}, {"formula": "SbO2", "space_group": "C2/c", "share_of_atoms": 0.5, "formation_energy_eV_per_atom": -1.499, "structure_is_from": "the Materials Project"}], "energy_above_that_mixture_meV_per_atom": -4}, "notes_on_the_results": {"notes": ["Through its 6 O, Ru shares edges with 2 Sb, and corners with 4 Ru (Ru–O–Ru 128°) and 4 Sb. Through its 6 O, Sb shares edges with 2 Ru, and corners with 4 Ru and 4 Sb (Sb–O–Sb 131°).", "Another structure of this formula, one from Alexandria in space group I4_1md, lies 4 meV per atom below the crystal, which counts as a tie, and has nearly the same volume.", "Without a U, the gap in r²SCAN of a compound with moments on an open d shell can be several times too narrow."]}, "run_times": {"relaxation_and_ground_state": ["The learned potential PET-MAD, first guess at the structure, which DFT may not use (12 atoms): 13 s on 4 vCPUs (Intel Xeon).", "r²SCAN single point, 7 runs (12 atoms): from 9 s (150 k-points, light settings) to 21 s (160 k-points, spin-polarised, light settings) on 4 vCPUs (AMD EPYC), summing to 1.7 min.", "r²SCAN single point, 11 runs (spin-polarised): from 8 s (12 atoms, 150 k-points, light settings) to 15 s (24 atoms, 144 k-points) on 16 vCPUs (AMD EPYC), summing to 2.2 min.", "r²SCAN relaxation, 2 runs (spin-polarised, 6 steps): 14 s (12 atoms, 150 k-points) and 19 s (24 atoms, 80 k-points) on 16 vCPUs (AMD EPYC).", "r²SCAN single point with band energies, 4 runs (24 atoms, spin-polarised): from 10 s (48 k-points, bands at 16 k-points) to 46 s (144 k-points, bands at 154 k-points) on 16 vCPUs (AMD EPYC), summing to 94 s.", "r²SCAN+SOC single point with band energies (24 atoms, 48 k-points, bands at 16 k-points): 31 s on 16 vCPUs (AMD EPYC).", "Together these used 84 vCPU-minutes."]}}